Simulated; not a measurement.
{"material": "amorphous SiO₂/largely crystalline HfO₂ with an oxide layer of 75% Th and 25% Ge", "family": "dipole layers between amorphous silica and largely crystalline hafnia", "design": {"dopant": "Ge", "codopant": "Th", "share": 75}, "added_cations_1e14_per_cm2": {"Ge": 1.81, "Th": 5.44}, "method": "Learned potentials made this structure. NEP89 quenched the two films, and PET-MAD relaxed them, and then, with every mass set to 25 u, melted the middle of the stack at 5000 K, held it at 3200 K for 4.5 ps, cooled it to 1400 K in 9 ps and then to 100 K, and relaxed it. r²SCAN at 500 eV (PAW, Γ point, dipole correction) then relaxed it for up to 12 steps, towards 0.12 eV/Å. Atoms tagged 0 stayed where the potentials put them, and those tagged 2 moved as one body. The undoped stacks' and crystalline oxides' values were calculated beforehand in the DFT code, with the same PAW files. A threshold shift is the vacuum step of a blank, which is the same stack with a layer of HfO₂, less this stack's.", "check_against_measurements": "This method missed its check: for six elements, differences between mean shifts were 0.32 V off, where 0.25 was allowed and predicting no change gives 0.44. That supports a large change's direction, and not its size. The other quantities are unchecked. No measured shift was compared for Ge. No measured shift was compared for Th.", "limits": "There is no silicon channel, gate metal or fixed charge, and the layer was put at the interface by hand. The potentials have no explicit long-range electrostatics. PET-MAD's energies favour large dipoles more than r²SCAN's do, so it probably exaggerates differences between layers. The slab's free faces can set its gap. The melt's height is fixed by an assumed volume for each oxide, which the added thickness mostly repeats.", "note": "This is one small glass. Its step scatters from glass to glass by 0.6 to 1.2 V, depending on the layer, so only the mean of many is a prediction. A state's shares are as the DFT code divides it among the atoms, and another division would give other shares.", "zero_of_the_shifts": "The blank only adds HfO₂ to HfO₂, which should shift nothing, yet its vacuum step lies 0.26 ± 0.05 V from that of the stack with no layer, for an unknown cause. So the zero of these shifts is unsure by about that much, and those from the blank were mostly more negative than the measured ones.", "threshold_shift_of_all_cells_V": {"mean": -0.305, "standard_error": 0.062, "cells": 126, "mean_from_the_stack_with_no_layer": -0.036}, "r2SCAN": {"vacuum_step_hafnia_less_silica_eV": -0.545, "slab_gap_eV": 3.834, "highest_filled_state_shares": {"O": 0.96, "Si": 0.0, "Hf": 0.04, "Th": 0.0, "Ge": 0.0}, "lowest_empty_state_shares": {"O": 0.48, "Si": 0.06, "Hf": 0.02, "Th": 0.42, "Ge": 0.02}, "threshold_shift_V": -0.002, "largest_force_left_eV_per_angstrom": 0.431, "dopants": {"Ge": {"effective_coordination_number": 3.97, "oxygen_bond_angstrom": 1.762, "share_of_its_oxygens_on_Si": 0.5, "share_of_its_oxygens_on_Hf": 0.25}, "Th": {"effective_coordination_number": 5.67, "oxygen_bond_angstrom": 2.346, "share_of_its_oxygens_on_Si": 0.43, "share_of_its_oxygens_on_Hf": 0.54}}, "Si_O_Si_bridges": 41, "oxygens_on_one_Si": 15, "O_O_bonds": 0}, "structure_from_the_learned_potentials": {"cell_angstrom": [10.5, 10.5, 30.0], "elements": "O O Si Si O O O O O Si O O O Si Si Si O O Si O Si O O Si O Si O Si O O O O O O O Si Si O Si O Si Si Si O O O Si Si O Si O O O O Si O O Si O O O O O O Si O O O O O Si O Hf O O O O Hf Hf Hf O O O O O Hf O Hf O Hf O O O O Hf Hf O O Hf O O O Hf Hf Hf O O O O Hf O O Hf O O Hf Hf O O O O O O O O Hf O Hf O O O O Hf O O O Hf Hf O Hf O O Hf O O Th O O Th Th Th Th O O O O Ge Ge O O O O O O Th O O O", "tags": "010111000101001111101011001110110110000000100001010000011011101101010011221212221111212121112222121211121222112221121122122111121112122122211212111111111111111111111111", "positions_angstrom": [[4.548, 9.423, 6.448], [9.644, 3.381, 9.718], [1.286, 8.733, 9.057], [9.651, 2.45, 11.084], [2.685, 2.833, 10.604], [7.517, 1.49, 16.088], [8.358, 1.677, 8.618], [8.595, 7.397, 7.911], [8.01, 4.345, 7.723], [4.42, 6.918, 10.385], [7.079, 8.586, 5.958], [3.112, 0.408, 10.32], [4.397, 6.359, 8.834], [4.321, 5.8, 7.338], [8.632, 9.975, 11.492], [3.199, 0.146, 13.821], [9.002, 8.927, 10.263], [6.995, 4.842, 11.536], [10.029, 4.859, 16.916], [0.946, 1.65, 8.6], [9.322, 7.545, 9.396], [2.76, 8.645, 8.369], [6.118, 1.403, 9.894], [2.087, 2.694, 12.136], [8.089, 6.135, 5.732], [7.242, 4.876, 6.378], [7.604, 7.212, 12.694], [2.494, 1.715, 9.434], [5.896, 1.702, 18.335], [6.336, 0.711, 5.476], [3.556, 5.977, 11.396], [2.228, 4.137, 12.802], [6.229, 2.314, 7.515], [4.646, 4.97, 13.513], [0.718, 1.802, 14.596], [0.662, 1.818, 6.989], [0.393, 9.435, 6.382], [3.767, 2.085, 8.45], [6.037, 2.273, 5.918], [2.039, 2.406, 6.413], [8.977, 3.139, 8.187], [6.831, 1.205, 8.516], [2.692, 9.525, 11.168], [0.237, 0.528, 6.083], [6.647, 10.227, 7.895], [4.456, 2.57, 5.777], [3.451, 2.866, 7.032], [7.343, 6.416, 11.33], [1.895, 8.942, 5.94], [3.223, 5.429, 12.909], [9.952, 2.892, 6.904], [6.951, 3.549, 5.406], [3.434, 4.455, 7.314], [9.718, 8.455, 5.789], [8.378, 7.651, 6.324], [9.009, 0.972, 10.954], [0.613, 2.169, 11.769], [3.227, 8.516, 6.795], [8.905, 3.208, 12.326], [6.422, 2.52, 12.715], [3.821, 8.433, 10.771], [3.613, 6.975, 6.468], [10.419, 0.55, 16.791], [5.987, 7.055, 10.691], [6.135, 9.835, 6.397], [8.61, 6.413, 10.304], [0.512, 7.299, 9.233], [8.428, 4.734, 16.863], [0.296, 9.447, 7.995], [5.799, 5.492, 6.772], [7.423, 3.773, 12.658], [1.246, 9.325, 10.529], [1.548, 0.157, 23.064], [5.382, 8.911, 22.585], [1.681, 6.863, 20.916], [0.179, 0.161, 24.537], [4.761, 10.223, 13.564], [9.384, 1.906, 24.165], [1.547, 7.157, 23.063], [9.384, 8.905, 24.167], [2.795, 0.157, 15.355], [6.741, 10.491, 20.864], [4.027, 3.078, 20.473], [1.624, 0.187, 20.966], [5.428, 7.16, 24.543], [8.127, 8.779, 20.134], [8.239, 0.156, 24.593], [6.94, 5.643, 19.91], [2.659, 1.907, 22.781], [3.36, 5.0, 20.593], [5.476, 4.143, 16.128], [8.496, 9.103, 15.607], [0.18, 7.16, 24.538], [8.239, 3.657, 24.592], [4.132, 8.906, 24.168], [6.796, 7.157, 23.069], [4.226, 0.531, 20.577], [0.132, 5.413, 22.58], [4.816, 9.151, 20.504], [7.907, 1.907, 22.781], [2.836, 4.641, 18.728], [0.125, 3.414, 16.742], [0.07, 5.512, 20.349], [1.547, 3.657, 23.064], [6.616, 0.025, 17.382], [8.239, 7.156, 24.594], [5.428, 0.159, 24.542], [7.908, 5.408, 22.78], [2.75, 4.911, 16.116], [7.228, 3.184, 17.322], [7.91, 8.906, 22.781], [5.428, 3.659, 24.543], [4.131, 5.406, 24.169], [6.705, 7.471, 20.956], [1.484, 3.968, 20.906], [4.132, 1.906, 24.17], [9.798, 0.874, 18.744], [8.304, 9.775, 18.259], [0.133, 8.911, 22.581], [5.381, 5.412, 22.586], [6.117, 6.8, 15.076], [0.179, 3.658, 24.536], [2.987, 3.658, 24.592], [7.875, 7.23, 18.668], [4.758, 6.096, 19.723], [2.545, 1.677, 20.003], [6.602, 3.684, 20.948], [6.797, 0.156, 23.07], [8.758, 4.952, 20.222], [3.032, 0.918, 18.139], [9.656, 10.144, 20.349], [2.987, 0.157, 24.592], [4.333, 5.305, 17.629], [0.132, 1.912, 22.579], [2.661, 8.907, 22.777], [1.581, 7.849, 16.213], [9.384, 5.407, 24.166], [6.796, 3.657, 23.069], [5.381, 1.912, 22.585], [5.791, 1.937, 20.406], [4.114, 7.141, 17.12], [2.986, 7.157, 24.591], [0.972, 8.838, 20.372], [2.659, 5.407, 22.779], [7.393, 4.437, 14.131], [9.658, 7.912, 17.27], [0.012, 5.743, 18.228], [3.068, 1.639, 12.987], [9.417, 0.771, 14.809], [5.346, 0.977, 11.759], [3.321, 9.116, 17.348], [6.764, 8.659, 14.163], [7.014, 9.942, 11.871], [2.423, 9.687, 12.742], [9.255, 9.842, 12.99], [9.798, 7.555, 20.325], [5.891, 5.122, 14.742], [1.818, 6.262, 15.51], [0.899, 2.025, 18.893], [6.178, 4.546, 18.415], [8.428, 2.253, 18.635], [3.053, 8.733, 19.672], [0.695, 9.085, 18.41], [5.528, 9.329, 18.688], [1.805, 2.114, 16.541], [2.403, 6.49, 13.83], [5.551, 9.605, 16.045], [0.022, 5.879, 15.692]]}, "structure_after_r2SCAN": {"cell_angstrom": [10.5, 10.5, 30.0], "elements": "O O Si Si O O O O O Si O O O Si Si Si O O Si O Si O O Si O Si O Si O O O O O O O Si Si O Si O Si Si Si O O O Si Si O Si O O O O Si O O Si O O O O O O Si O O O O O Si O Hf O O O O Hf Hf Hf O O O O O Hf O Hf O Hf O O O O Hf Hf O O Hf O O O Hf Hf Hf O O O O Hf O O Hf O O Hf Hf O O O O O O O O Hf O Hf O O O O Hf O O O Hf Hf O Hf O O Hf O O Th O O Th Th Th Th O O O O Ge Ge O O O O O O Th O O O", "tags": "010111000101001111101011001110110110000000100001010000011011101101010011221212221111212121112222121211121222112221121122122111121112122122211212111111111111111111111111", "positions_angstrom": [[4.548, 9.423, 6.448], [9.661, 3.405, 9.69], [1.286, 8.733, 9.057], [9.764, 2.433, 11.009], [2.708, 2.743, 10.759], [8.046, 1.756, 15.719], [8.358, 1.677, 8.618], [8.595, 7.397, 7.911], [8.01, 4.345, 7.723], [4.489, 6.852, 10.38], [7.079, 8.586, 5.958], [3.225, 0.349, 10.29], [4.397, 6.359, 8.834], [4.321, 5.8, 7.338], [8.651, 10.011, 11.415], [3.408, 0.102, 13.7], [9.031, 8.955, 10.21], [7.19, 4.749, 11.554], [10.501, 5.095, 16.507], [0.946, 1.65, 8.6], [9.348, 7.546, 9.374], [2.76, 8.645, 8.369], [6.055, 1.386, 9.856], [2.016, 2.525, 12.402], [8.089, 6.135, 5.732], [7.242, 4.876, 6.378], [7.826, 7.202, 12.6], [2.545, 1.719, 9.521], [6.61, 1.916, 18.021], [6.336, 0.711, 5.476], [3.702, 5.774, 11.282], [2.286, 4.094, 12.82], [6.229, 2.314, 7.515], [4.803, 4.605, 13.348], [1.298, 2.003, 13.938], [0.662, 1.818, 6.989], [0.393, 9.435, 6.382], [3.767, 2.085, 8.45], [6.037, 2.273, 5.918], [2.039, 2.406, 6.413], [8.977, 3.139, 8.187], [6.831, 1.205, 8.516], [2.777, 9.497, 11.136], [0.237, 0.528, 6.083], [6.647, 10.227, 7.895], [4.456, 2.57, 5.777], [3.451, 2.866, 7.032], [7.451, 6.351, 11.302], [1.895, 8.942, 5.94], [3.403, 5.261, 12.786], [9.952, 2.892, 6.904], [6.951, 3.549, 5.406], [3.434, 4.455, 7.314], [9.718, 8.455, 5.789], [8.378, 7.651, 6.324], [8.883, 1.065, 10.949], [0.681, 1.895, 11.565], [3.227, 8.516, 6.795], [9.284, 3.303, 12.345], [6.98, 2.395, 12.902], [3.835, 8.317, 10.8], [3.613, 6.975, 6.468], [10.909, 0.968, 16.383], [6.061, 6.951, 10.703], [6.135, 9.835, 6.397], [8.67, 6.373, 10.235], [0.512, 7.299, 9.233], [8.914, 5.021, 16.546], [0.296, 9.447, 7.995], [5.799, 5.492, 6.772], [7.772, 3.783, 12.71], [1.303, 9.31, 10.532], [2.233, 0.498, 22.744], [6.068, 9.253, 22.265], [2.33, 7.22, 20.627], [0.864, 0.502, 24.217], [4.909, 10.08, 13.352], [10.07, 2.248, 23.844], [2.232, 7.498, 22.743], [10.07, 9.247, 23.847], [3.081, 0.264, 15.24], [7.388, 10.826, 20.562], [4.727, 3.497, 20.011], [2.283, 0.592, 20.623], [6.113, 7.501, 24.223], [8.79, 9.156, 19.865], [8.925, 0.498, 24.272], [7.684, 5.934, 19.585], [3.345, 2.248, 22.46], [4.092, 5.406, 20.416], [5.771, 4.228, 16.007], [8.66, 9.484, 15.546], [0.865, 7.501, 24.217], [8.924, 3.999, 24.271], [4.817, 9.247, 23.848], [7.481, 7.499, 22.749], [4.862, 0.954, 20.224], [0.818, 5.754, 22.26], [5.478, 9.594, 20.213], [8.593, 2.249, 22.46], [3.276, 5.356, 18.63], [0.58, 3.672, 16.122], [0.874, 5.789, 19.916], [2.232, 3.999, 22.743], [7.281, 0.184, 16.982], [8.924, 7.498, 24.274], [6.113, 0.5, 24.221], [8.594, 5.75, 22.46], [3.189, 5.088, 16.009], [7.724, 3.443, 16.976], [8.595, 9.248, 22.461], [6.113, 4.0, 24.223], [4.817, 5.748, 23.849], [7.473, 7.75, 20.657], [2.219, 4.195, 20.617], [4.818, 2.247, 23.85], [10.413, 1.226, 18.427], [8.974, 10.116, 18.038], [0.818, 9.253, 22.26], [6.067, 5.753, 22.266], [6.05, 6.842, 14.687], [0.864, 4.0, 24.215], [3.672, 3.999, 24.271], [8.505, 7.539, 18.313], [5.487, 6.406, 19.484], [3.14, 2.139, 19.701], [7.326, 4.017, 20.626], [7.482, 0.498, 22.749], [9.538, 5.34, 19.949], [3.633, 1.414, 17.791], [10.306, 10.522, 20.086], [3.673, 0.498, 24.272], [4.878, 5.635, 17.486], [0.818, 2.253, 22.258], [3.346, 9.249, 22.457], [2.16, 8.03, 16.058], [10.069, 5.748, 23.845], [7.481, 3.999, 22.749], [6.066, 2.254, 22.265], [6.456, 2.301, 20.046], [4.711, 7.431, 16.931], [3.672, 7.498, 24.27], [1.651, 9.232, 20.044], [3.345, 5.749, 22.458], [7.647, 4.563, 14.115], [10.274, 8.205, 17.098], [0.594, 5.897, 17.826], [3.404, 1.59, 12.905], [9.806, 1.063, 14.469], [5.527, 1.205, 11.839], [3.88, 9.415, 17.114], [6.993, 8.721, 14.01], [7.054, 9.938, 11.814], [2.466, 9.707, 12.718], [9.33, 9.897, 12.893], [10.536, 7.939, 19.709], [6.01, 5.129, 14.526], [2.298, 6.448, 15.333], [1.496, 2.452, 18.499], [6.806, 4.851, 18.131], [9.071, 2.605, 18.242], [3.708, 9.109, 19.423], [1.392, 9.572, 18.077], [6.214, 9.623, 18.411], [2.366, 2.464, 16.229], [2.855, 6.522, 13.66], [5.936, 9.894, 15.789], [0.485, 6.194, 15.355]]}, "run_times": ["melt and quench of 2 cells with the learned potential PET-MAD, 64 runs (168 atoms): 3,576 to 6,918 s each on 4 vCPUs (AMD EPYC, Intel Xeon).", "r²SCAN relaxation, 127 runs (168 atoms): 183 to 1,219 s each on 16 vCPUs (AMD EPYC, Intel Xeon).", "HSE06 single point, 4 runs (168 atoms): 518 to 1,259 s each on 16 vCPUs (AMD EPYC, Intel Xeon)."]}